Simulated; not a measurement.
{"formula": "Sr2ZnRhO6", "space_group": "Fm-3m", "property": "orbital make-up of the electronic states", "method": {"name": "r²SCAN, with Löwdin's projections of the states", "program": "our DFT code", "known_error": "In our tests on 61 crystals, our DFT code and VASP agreed within 0.05 eV on a centre and 1 point on a share nine times in ten, but another choice of orbitals often changes a share by 10 to 60% of itself, and typically moves a centre by 0.1 eV, or by 0.3 for an early metal's d and 0.7 for a metal's p."}, "notes": ["Our DFT code projects the states on free atoms' orbitals, made orthogonal by Löwdin's method, and our own script averages over energy, so counts and shares are approximate.", "A shell's centre is the mean energy of the middle 80% of its filled states, over all its element's atoms, and its marks are the means around their 10% and 90% points. Its count includes its share of the bonds, so a formally empty shell has one too.", "What a shell has below the lowest energy that is counted, as in the 2s bands of N, O and F, is left out, so its count can be short.", "In our tests against measurement (in arXiv:1505.05245 and arXiv:2007.11150), r²SCAN put the d states of Zn and Cd 1.6 to 3.2 eV too high.", "Energies are from the valence-band top, and states are counted down to −12 eV, or −17 for Zn 3d. A shell may have gaps between its marks, so its centre is a mean and needn't be a level. Weight in a distant band can pull a mark far out, and the centre too.", "The shares of the highest filled and the lowest empty state are means over any states that are degenerate with them. Those within 0.3 eV can differ, since a flatter band nearby can outweigh that state.", "The rest of the states lies in shells that aren't named, such as most elements' outer s, or in no orbital, as between the atoms. Most metals' empty p shells aren't projected on, so their neighbours' counts and shares take in part of that weight.", "The empty d shell of Sr is projected on for the shares, and not for the counts.", "The d shell of Sr is wide enough to take in part of the neighbours' states, so its weight in the filled states can be too high.", "The remaining notes are on the crystal's structure and ground state.", "r²SCAN can choose the wrong magnetic order, or give one to a crystal that really has none."], "caution": "The crystal's structure or ground state is in some doubt; see the notes after the results.", "values": {"filled_shells": {"Zn 3d": {"electrons_per_atom": 9.9, "centre_eV": -4.64, "lower_mark_eV": -5.9, "upper_mark_eV": -2.0}, "Rh 4d": {"electrons_per_atom": 6.4, "centre_eV": -5.0, "lower_mark_eV": -6.7, "upper_mark_eV": -0.9}, "O 2p": {"electrons_per_atom": 5.1, "centre_eV": -2.37, "lower_mark_eV": -5.8, "upper_mark_eV": -0.5}}, "shares_within_0.3_eV_of_the_valence_band_top_percent": {"O 2p": 88, "Rh 4d": 6, "Zn 3d": 4, "Sr 4d": 1, "the rest": 1}, "shares_within_0.3_eV_of_the_conduction_band_bottom_percent": {"Rh 4d": 46, "O 2p": 45, "Sr 4d": 4, "Zn 3d": 1, "the rest": 4}, "shares_of_the_highest_filled_state_percent": {"O 2p": 98, "Sr 4d": 1}, "shares_of_the_lowest_empty_state_percent": {"Rh 4d": 50, "O 2p": 38, "Sr 4d": 6, "Zn 3d": 3, "the rest": 4}}, "structure": {"cell": {"a": 7.885}, "sites": [["Sr", "8c", 0.25, 0.25, 0.25], ["Zn", "4a", 0, 0, 0], ["Rh", "4b", 0.5, 0.5, 0.5], ["O", "24e", 0.257, 0, 0]], "relaxed_in": "r²SCAN", "starting_structure": "a calculated one from the Open Quantum Materials Database"}, "ground_state": {"method": "r²SCAN", "program": "our DFT code", "energy_above_hull_meV_per_atom": 0, "magnetic_order": "antiferromagnetic"}, "notes_on_the_results": {"notes": ["The remaining notes are on the crystal's structure and ground state.", "Without a U, the gap in r²SCAN of a compound with moments on an open d shell can be several times too narrow.", "The ground state leaves out spin–orbit coupling, which is strong on Rh, and can change or remove the moments, and with them the order and any gap."]}, "run_times": {"this_property": ["Our DFT code, r²SCAN single point with density of states, 2 runs (20 atoms, 144 k-points, 700-point k-mesh for the density of states, spin-polarised): 64 to 65 s each on 16 vCPUs (Intel Xeon).", "Of these, the runs added for the analysis of the shells (methods run: r²SCAN) used 17 vCPU-minutes.", "Of these, the runs added for the analysis of the band edges (methods run: r²SCAN) used 17 vCPU-minutes.", "A calculation may also rest on runs that weren't added for it."]}}